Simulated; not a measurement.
{"formula": "PbZr3O4F6", "space_group": "Fm-3m", "property": "effective masses", "method": {"name": "r²SCAN without spin–orbit coupling or phonons, as the bare bands' conductivity masses, averaged over each edge's carriers at 300 K", "program": "The DFT code and BoltzTraP2 26.3.1", "known_error": "Without spin–orbit coupling, masses in compounds of Tl, Pb, Bi, Po or At can be far off, and in our tests on two lead chalcogenides were about four times the measured ones or more."}, "notes": ["The distance to the next band is the least at one k-point, among the states within 0.1 eV of the edge.", "Spin–orbit coupling on its heavy atoms can change the masses markedly.", "The remaining notes are on the crystal's structure and ground state.", "The gap in r²SCAN is typically 20 to 30% too narrow, by our tests.", "With spin–orbit coupling a gap in r²SCAN is usually too narrow, so it needn't be nearer the real one than the gap without."], "values": {"electron_mass_mₑ": 1.5, "electron_density_of_states_mass_mₑ": 3.6, "effective_density_of_conduction_states_at_300_K_per_cm3": 1.7e+20, "conduction_bottom_at": "X", "distance_to_the_next_conduction_band_eV": 0.51, "hole_mass_mₑ": 0.86, "hole_density_of_states_mass_mₑ": 0.85, "effective_density_of_valence_states_at_300_K_per_cm3": 2e+19, "valence_top_at": "Γ", "distance_to_the_next_valence_band_eV": 1.72}, "structure": {"cell": {"a": 10.947}, "sites": [["Pb", "8c", 0.25, 0.25, 0.25], ["Zr", "24e", 0.2769, 0, 0], ["O", "32f", 0.3841, 0.3841, 0.3841], ["F", "48h", 0, 0.164, 0.164]], "relaxed_in": "r²SCAN", "starting_structure": "a calculated one from the Materials Project"}, "ground_state": {"method": "r²SCAN", "program": "dft", "energy_above_hull_meV_per_atom": 0, "magnetic_order": "none"}, "run_times": {"this_property": ["r²SCAN single point with band energies (28 atoms, 3×3×3 k-mesh, bands at 16 k-points): 12 s on 4 vCPUs (AMD EPYC).", "r²SCAN single point with band energies, 4 runs (28 atoms, 3×3×3 k-mesh): from 16 s (bands at 96 k-points) to 34 s (bands at 320 k-points) on 16 vCPUs (AMD EPYC), summing to 96 s.", "BoltzTraP2, band interpolation and Boltzmann transport (28 atoms, 2 bands, 175 irreducible k-points): 3 s on 4 vCPUs (Intel Xeon).", "Together these used 27 vCPU-minutes."]}}